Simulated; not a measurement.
{"formula": "C18H13AuFP", "space_group": "P-1", "property": "spin–orbit splittings at the band edges", "method": {"name": "r²SCAN with spin–orbit coupling", "program": "dft", "known_error": "In our tests on 11 semiconductors with no atom heavier than tellurium, r²SCAN's split-off energies were typically 5% under the measured ones (in Carrier and Wei, arXiv:cond-mat/0403409), while its gaps are usually too narrow, and its spin splittings have had only one test against measurement (Sakano et al., arXiv:1205.3005)."}, "notes": ["The bands, and so the gap, were made self-consistent with spin–orbit coupling, with no atom moved.", "The crystal has an inversion, which with time reversal keeps every level twofold, so no band's spins are split.", "Coordinates of k are in the reciprocal axes of the conventional cell.", "The remaining notes are on the crystal's structure and ground state.", "In a crystal of molecules, the gap in r²SCAN+rVV10 was typically 35 to 45% narrower than by G₀W₀ in our tests."], "caution": "The crystal's structure or ground state is in some doubt; see the notes after the results.", "values": {"r²SCAN_gap_without_the_coupling_eV": 3.11, "r²SCAN_gap_with_the_coupling_eV": 3.01, "valence_top_at": "zone-boundary point k = (0, 0, 0.5)", "conduction_bottom_at": "near k = (0.31, 0.65, 0.35)", "valence_spin_splitting_meV": 0, "valence_spin_splitting_coefficient_α_eV_Å": 0, "conduction_spin_splitting_meV": 0, "conduction_spin_splitting_coefficient_α_eV_Å": 0}, "structure": {"cell": {"a": 9.147, "b": 9.649, "c": 10.041, "alpha": 87.78, "beta": 79.12, "gamma": 55.77}, "sites": [["Au", "2i", 0.1457, 0.3788, 0.0653], ["C", "2i", 0.0473, 0.3394, 0.3636], ["C", "2i", 0.0186, 0.5701, 0.7465], ["C", "2i", 0.0577, 0.6552, 0.5151], ["C", "2i", 0.122, 0.8116, 0.1807], ["C", "2i", 0.1389, 0.9421, 0.206], ["C", "2i", 0.2085, 0.4588, 0.7236], ["C", "2i", 0.2442, 0.5486, 0.4989], ["C", "2i", 0.3269, 0.0938, 0.6481], ["C", "2i", 0.3367, 0.118, 0.7814], ["C", "2i", 0.3348, 0.9529, 0.6082], ["C", "2i", 0.2751, 0.6471, 0.1545], ["C", "2i", 0.3583, -0.0021, 0.8727], ["C", "2i", 0.3552, 0.8342, 0.6999], ["C", "2i", 0.3688, 0.8561, 0.8321], ["C", "2i", 0.3198, 0.4488, 0.6022], ["C", "2i", 0.3085, 0.9091, 0.2035], ["C", "2i", 0.4445, 0.614, 0.1503], ["C", "2i", 0.4623, 0.7451, 0.1742], ["P", "2i", 0.3108, 0.3058, 0.8458], ["H", "2i", -0.0051, 0.732, 0.4352], ["H", "2i", -0.0097, 0.8373, 0.1813], ["H", "2i", 0.0204, 0.0704, 0.227], ["H", "2i", 0.2616, 0.5445, 0.1368], ["H", "2i", 0.3229, 0.9376, 0.5051], ["H", "2i", 0.31, 0.1853, 0.5757], ["H", "2i", 0.3623, 0.0178, 0.9771], ["H", "2i", 0.3581, 0.726, 0.6688], ["H", "2i", 0.3838, 0.7657, 0.9054], ["H", "2i", 0.3292, 0.5412, 0.4045], ["H", "2i", 0.3207, 1.0115, 0.2228], ["H", "2i", 0.4652, 0.3619, 0.5881], ["H", "2i", 0.436, 0.5137, 0.8722], ["F", "2i", 0.2294, 0.2362, 0.3529]], "relaxed_in": "r²SCAN+rVV10", "starting_structure": "a measured one from the Crystallography Open Database"}, "ground_state": {"method": "r²SCAN+rVV10", "program": "dft", "energy_above_hull_meV_per_atom": 217, "magnetic_order": "none"}, "notes_on_the_results": {"notes": ["Without the coupling, neither edge is a threefold level that lies clear of the other bands, so no split-off energy is given.", "The remaining notes are on the crystal's structure and ground state.", "The crystal's relaxation moved far from the starting structure."]}, "run_times": {"this_property": ["r²SCAN single point, 2 runs (68 atoms): 22 s (60 k-points) and 38 s (18 k-points) on 16 vCPUs.", "r²SCAN single point with band energies, 3 runs (68 atoms, 18 k-points): from 11 s (bands at 30 k-points) to 20 s (bands at 66 k-points) on 16 vCPUs (AMD EPYC), summing to 46 s.", "r²SCAN+SOC single point with band energies (68 atoms, 18 k-points, with a search for the band edges over many further k-points): 30 s on 16 vCPUs (AMD EPYC).", "Together these used 36 vCPU-minutes."]}}